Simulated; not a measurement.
{"material": "ZrRu₂ on diamond(001)", "family": "contacts to diamond", "design": {"semiconductor": "diamond", "face": "(001)", "contact": "ZrRu2", "termination": null}, "name": "ZrRu₂ on diamond(001)", "semiconductor": "diamond", "semiconductor_face": "(001)", "contact": "ZrRu2", "contact_structure": "relaxed from COD 1539261", "contact_space_group": "P6_3/mmc", "spin": "none, so any magnetic order is left out", "terminating_element": null, "segregated_element": null, "method": "Periodic cells of alternating semiconductor and contact, each with two interfaces and its own orientation of the contact, which takes the strain. The learned potential PET-MAD chose each cell's endings and arrangement. Our DFT code then relaxed all but the semiconductor's middle in r²SCAN (PAW, 480 eV). A barrier joins r²SCAN's Fermi level to the bulk's HSE06 band edges through the electrostatic potential in that middle, with spin–orbit coupling in the valence edge. It and the interface energy are means of the cell's two interfaces. The interface energy is against the bulk semiconductor and the strained contact, whose strain energy is the learned potential's, at the chemical potentials given, which are in the middle of any range that is left free, and against the pure element for any added atoms. That with no reservoir has each cell at the potentials that favour it least, of those that the two crystals allow. A relaxation has settled once its forces are under 0.12 eV/Å and the next step promises under 0.03 eV, or once they are under 0.35 eV/Å and two steps have gained under 0.03 eV.", "check_against_measurements": {"summary": "This method failed its comparison with measurements on such contacts. Against published hole barriers of 38 contacts on bare or terminated diamond, it was 0.62 eV off (root mean square), and 0.31 eV too high on average. The difference between two contacts or terminations was 0.66 eV off, which ties with the 0.67 eV of predicting none. Compounds and interface energies are unchecked. That comparison came before terminated faces were made to keep their order, and a rerun of most of those cases was no better. The calculated gap is 5.30 eV, against a measured 5.47 (as quoted by Baumann and Nemanich, Journal of Applied Physics 83, 2072, 1998). So these values are this method's, and aren't known to be a real contact's.", "properties": {}}, "notes": ["with one cell, the barrier is that of the arrangement found, and another search could give a different one", "every interface is clean and at 0 K; the search lets the outer 3 to 4 Å of each crystal mix, which for a reactive metal can take up most or all of the contact, as that may be only 11 Å thick", "the search is short and can miss the lowest arrangement, and the barriers have no image lowering or band bending", "the k-mesh is shifted to leave out the zone's centre, so states at a band's very edge aren't sampled; a negative barrier means that the Fermi level lies in the band, and its size is rough", "VASP supplied the band edges' small steps from the k-mesh to the true extrema, and the spin–orbit shift"], "electron_barrier_eV": 3.76, "hole_barrier_eV": 1.53, "hse06_band_gap_eV": 5.3, "interface_energy_J_per_m2": 3.21, "interface_energy_with_no_reservoir_J_per_m2": 3.45, "values_are": "means over the cells", "cells_without_a_result": 0, "barrier_standard_error_eV": 0.14, "barrier_standard_error_is": "from the 0.14 eV by which such a contact's cells usually scatter", "chemical_potentials_against_the_elements_eV": {"C": 0.0, "Zr": -0.61, "Ru": -0.3}, "cells": [{"contact_face": "(10-11)", "contact_strains_percent": [4.2, -2.0], "area_angstrom2": 50.7, "formula": "C160Ru27Zr16", "electron_barrier_eV": 3.76, "hole_barrier_eV": 1.53, "interface_energy_J_per_m2": 3.21, "k_mesh": [6, 4, 1], "largest_force_eV_per_angstrom": 0.168, "relaxation_settled": true, "thickest_mixed_layer_angstrom": 0.0, "contact_atoms": 43, "contact_atoms_over_3.6_angstrom_from_the_semiconductors": 31, "structure_from_the_learned_potential": {"lattice_angstrom": [[-5.035, 0.0, 0.0], [-2.518, -10.071, 0.0], [1.255, 1.419, 32.428]], "species": ["Zr", "Ru", "Ru", "Ru", "Ru", "Ru", "Zr", "Zr", "Ru", "Ru", "Ru", "Zr", "Zr", "C", "C", "C", "C", "C", "C", "C", "C", "C", "C", "C", "C", "C", "C", "C", "C", "C", "C", "C", "C", "C", "C", "C", "C", "C", "C", "C", "C", "C", "C", "C", "C", "C", "C", "C", "C", "C", "C", "C", "C", "C", "C", "C", "C", "C", "C", "C", "C", "C", "C", "C", "C", "C", "C", "C", "C", "C", "C", "C", "C", "C", "C", "C", "C", "C", "C", "C", "C", "C", "C", "C", "C", "C", "C", "C", "C", "C", "C", "C", "C", "C", "C", "C", "C", "C", "C", "C", "C", "C", "C", "C", "C", "C", "C", "C", "C", "C", "C", "C", "C", "C", "C", "C", "C", "C", "C", "C", "C", "C", "C", "C", "C", "C", "C", "C", "C", "C", "C", "C", "C", "C", "C", "C", "C", "C", "C", "C", "C", "C", "C", "C", "C", "C", "C", "C", "C", "C", "C", "C", "C", "C", "C", "C", "C", "C", "C", "C", "C", "C", "C", "C", "C", "C", "C", "C", "C", "C", "C", "C", "C", "Zr", "Zr", "Ru", "Ru", "Ru", "Zr", "Zr", "Ru", "Ru", "Ru", "Ru", "Ru", "Zr", "Zr", "Ru", "Ru", "Zr", "Ru", "Zr", "Ru", "Ru", "Ru", "Ru", "Ru", "Zr", "Zr", "Ru", "Ru", "Zr", "Ru"], "cartesian_positions_angstrom": [[-5.036, -7.167, -13.713], [-3.838, -9.975, -12.926], [-6.236, -9.977, -12.923], [-5.029, -2.219, -12.657], [-1.263, -4.615, -12.563], [-3.779, -4.611, -12.562], [-2.519, -7.605, -12.027], [-2.505, -2.084, -10.939], [-5.025, -8.816, -10.885], [-5.033, -6.22, -10.866], [-5.028, -3.592, -10.508], [-5.026, -0.238, -10.364], [-2.514, -5.145, -10.152], [-5.832, -8.831, -8.874], [-4.234, -8.818, -8.873], [-1.206, -3.728, -8.863], [-3.834, -3.731, -8.859], [-1.681, -1.282, -8.838], [-3.35, -1.277, -8.841], [-4.243, -6.298, -8.847], [-5.828, -6.299, -8.849], [-3.688, -0.012, -8.042], [-6.2, -7.565, -8.062], [-3.866, -7.555, -8.052], [-1.362, -0.009, -8.049], [-3.82, -5.012, -8.023], [-6.25, -5.01, -8.027], [-3.715, -2.509, -8.001], [-1.312, -2.51, -7.997], [-2.512, -7.563, -7.232], [-7.563, -10.073, -7.208], [-5.031, -2.467, -7.139], [-2.515, -5.067, -7.142], [-5.037, -4.988, -7.074], [-5.037, -7.56, -7.046], [-2.514, -2.564, -7.048], [-2.521, -0.007, -7.037], [-2.516, -8.817, -6.297], [-2.524, -6.311, -6.27], [-5.035, -1.238, -6.255], [-5.03, -6.286, -6.207], [-5.034, -3.746, -6.222], [-2.518, -3.806, -6.206], [-5.037, -8.814, -6.189], [-2.519, -1.272, -6.19], [-6.307, -8.807, -5.346], [-6.302, -6.298, -5.349], [-3.77, -6.3, -5.333], [-3.764, -8.819, -5.349], [-1.254, -3.781, -5.33], [-1.251, -1.259, -5.334], [-3.78, -3.773, -5.328], [-3.786, -1.253, -5.332], [-3.768, -7.564, -4.453], [-6.303, -7.551, -4.453], [-3.776, -5.031, -4.448], [-1.261, -5.041, -4.448], [-6.302, -10.065, -4.448], [-1.251, -0.003, -4.448], [-3.779, -2.514, -4.445], [-1.255, -2.52, -4.446], [-5.036, -10.071, -3.561], [-5.036, -7.553, -3.561], [-5.036, -5.036, -3.561], [-2.518, -10.071, -3.561], [-2.518, -7.553, -3.561], [-2.518, -5.036, -3.561], [-2.518, -2.518, -3.561], [-5.036, -2.518, -3.561], [-5.036, -8.812, -2.67], [-5.036, -6.294, -2.67], [-5.036, -3.777, -2.67], [-2.518, -8.812, -2.67], [-2.518, -6.294, -2.67], [-2.518, -3.777, -2.67], [-2.518, -1.259, -2.67], [-5.036, -1.259, -2.67], [-1.259, -1.259, -1.78], [-3.777, -8.812, -1.78], [-3.777, -6.294, -1.78], [-3.777, -1.259, -1.78], [-6.294, -8.812, -1.78], [-6.294, -6.294, -1.78], [-1.259, -3.777, -1.78], [-3.777, -3.777, -1.78], [-3.777, -10.071, -0.89], [-3.777, -7.553, -0.89], [-3.777, -5.036, -0.89], [-3.777, 0.0, -0.89], [-6.294, -7.553, -0.89], [-6.294, -5.036, -0.89], [-1.259, -2.518, -0.89], [-3.777, -2.518, -0.89], [-5.036, -2.518, 0.0], [-2.518, -10.071, 0.0], [-2.518, -7.553, 0.0], [-2.518, -2.518, 0.0], [-5.036, -10.071, 0.0], [-5.036, -7.553, 0.0], [-5.036, -5.036, 0.0], [-2.518, -5.036, 0.0], [-5.036, -1.259, 0.89], [-2.518, -8.812, 0.89], [-2.518, -6.294, 0.89], [-2.518, -1.259, 0.89], [-5.036, -8.812, 0.89], [-5.036, -6.294, 0.89], [-5.036, -3.777, 0.89], [-2.518, -3.777, 0.89], [-3.777, -3.777, 1.78], [-3.777, -1.259, 1.78], [-6.294, -8.812, 1.78], [-1.259, -3.777, 1.78], [-1.259, -1.259, 1.78], [-3.777, -8.812, 1.78], [-3.777, -6.294, 1.78], [-6.294, -6.294, 1.78], [-3.777, -2.518, 2.67], [-6.294, -10.071, 2.67], [-6.294, -7.553, 2.67], [-1.259, -2.518, 2.67], [-3.777, -10.071, 2.67], [-3.777, -7.553, 2.67], [-3.777, -5.036, 2.67], [-1.259, -5.036, 2.67], [-2.518, -5.036, 3.561], [-2.518, -2.518, 3.561], [-5.036, -10.071, 3.561], [-5.036, -5.036, 3.561], [-5.036, -2.518, 3.561], [-2.518, -10.071, 3.561], [-2.518, -7.553, 3.561], [-5.036, -7.553, 3.561], [-5.041, -3.776, 4.441], [-2.52, -3.776, 4.442], [-2.525, -6.298, 4.447], [-5.031, -6.298, 4.445], [-2.518, -1.256, 4.457], [-5.041, -1.257, 4.454], [-5.028, -8.812, 4.455], [-2.531, -8.811, 4.456], [-6.297, -8.81, 5.301], [-6.295, -6.282, 5.302], [-3.781, -1.265, 5.322], [-1.262, -3.751, 5.326], [-3.781, -3.805, 5.327], [-3.78, -6.307, 5.37], [-1.26, -1.241, 5.377], [-3.78, -8.817, 5.405], [-6.296, -7.544, 6.148], [-3.776, 0.011, 6.164], [-1.269, -4.994, 6.166], [-3.782, -2.566, 6.184], [-3.782, -5.074, 6.252], [-1.268, -2.484, 6.251], [-3.774, -7.556, 6.309], [-3.78, -10.067, 6.345], [-2.472, -5.041, 7.116], [-5.097, -5.041, 7.113], [-2.568, -2.538, 7.139], [-5.001, -2.54, 7.136], [-5.125, -7.539, 7.148], [-2.428, -7.54, 7.156], [-5.127, -10.055, 7.175], [-7.466, -10.062, 7.17], [-2.095, -6.272, 7.951], [-4.575, -1.253, 7.957], [-5.462, -6.277, 7.95], [-2.984, -1.248, 7.96], [-2.575, -3.82, 7.974], [-4.99, -3.822, 7.975], [-5.503, -8.788, 7.981], [-7.098, -8.797, 7.981], [-1.257, -2.398, 9.267], [-3.772, -7.297, 9.481], [-3.776, -3.95, 9.623], [-3.782, -1.32, 9.972], [-6.286, -8.795, 9.99], [-6.29, -5.447, 10.036], [-3.778, -10.007, 11.141], [-2.52, -2.913, 11.676], [-5.045, -2.919, 11.68], [-3.774, -5.314, 11.768], [-2.465, -7.633, 12.035], [-5.099, -7.63, 12.035], [-3.778, -0.371, 12.828], [-6.297, -5.108, 13.331], [-1.26, -1.764, 13.535], [-3.781, -9.184, 13.844], [-3.779, -3.264, 14.198], [-3.777, -6.574, 14.109], [-6.296, -7.916, 14.821], [-5.002, -0.716, 15.55], [-2.564, -0.722, 15.55], [-1.26, -3.059, 15.772], [-2.559, -5.399, 15.993], [-5.005, -5.397, 15.993], [-3.776, -8.274, 16.715], [-3.778, -2.862, 17.335], [-6.293, -9.616, 17.434], [-6.297, -7.011, 17.692], [-1.259, -1.017, 18.201], [-1.261, -4.36, 18.02]]}, "structure_relaxed_in_r2scan": {"lattice_angstrom": [[-5.035, 0.0, 0.0], [-2.518, -10.071, 0.0], [1.265, 1.413, 32.407]], "species": ["Zr", "Ru", "Ru", "Ru", "Ru", "Ru", "Zr", "Zr", "Ru", "Ru", "Ru", "Zr", "Zr", "C", "C", "C", "C", "C", "C", "C", "C", "C", "C", "C", "C", "C", "C", "C", "C", "C", "C", "C", "C", "C", "C", "C", "C", "C", "C", "C", "C", "C", "C", "C", "C", "C", "C", "C", "C", "C", "C", "C", "C", "C", "C", "C", "C", "C", "C", "C", "C", "C", "C", "C", "C", "C", "C", "C", "C", "C", "C", "C", "C", "C", "C", "C", "C", "C", "C", "C", "C", "C", "C", "C", "C", "C", "C", "C", "C", "C", "C", "C", "C", "C", "C", "C", "C", "C", "C", "C", "C", "C", "C", "C", "C", "C", "C", "C", "C", "C", "C", "C", "C", "C", "C", "C", "C", "C", "C", "C", "C", "C", "C", "C", "C", "C", "C", "C", "C", "C", "C", "C", "C", "C", "C", "C", "C", "C", "C", "C", "C", "C", "C", "C", "C", "C", "C", "C", "C", "C", "C", "C", "C", "C", "C", "C", "C", "C", "C", "C", "C", "C", "C", "C", "C", "C", "C", "C", "C", "C", "C", "C", "C", "Zr", "Zr", "Ru", "Ru", "Ru", "Zr", "Zr", "Ru", "Ru", "Ru", "Ru", "Ru", "Zr", "Zr", "Ru", "Ru", "Zr", "Ru", "Zr", "Ru", "Ru", "Ru", "Ru", "Ru", "Zr", "Zr", "Ru", "Ru", "Zr", "Ru"], "cartesian_positions_angstrom": [[-5.039, -7.16, -13.725], [-3.844, -10.016, -12.928], [-6.23, -10.018, -12.93], [-5.036, -2.266, -12.718], [-1.26, -4.638, -12.524], [-3.784, -4.639, -12.525], [-2.522, -7.661, -12.032], [-2.514, -2.078, -10.96], [-5.032, -8.844, -10.946], [-5.036, -6.236, -10.889], [-5.036, -3.539, -10.454], [-5.03, -0.221, -10.322], [-2.519, -5.161, -10.158], [-5.825, -8.828, -8.88], [-4.248, -8.83, -8.88], [-1.264, -3.734, -8.862], [-3.771, -3.734, -8.862], [-1.685, -1.286, -8.854], [-3.349, -1.287, -8.855], [-4.244, -6.302, -8.842], [-5.827, -6.298, -8.842], [-3.679, -0.014, -8.041], [-6.204, -7.567, -8.066], [-3.87, -7.57, -8.062], [-1.356, -0.014, -8.039], [-3.816, -5.016, -8.02], [-6.257, -5.015, -8.018], [-3.717, -2.516, -8.006], [-1.316, -2.516, -8.006], [-2.518, -7.562, -7.239], [-7.552, -10.072, -7.212], [-5.035, -2.482, -7.146], [-2.52, -5.073, -7.14], [-5.036, -4.986, -7.076], [-5.039, -7.564, -7.053], [-2.517, -2.555, -7.054], [-2.519, -0.014, -7.036], [-2.522, -8.812, -6.298], [-2.518, -6.317, -6.272], [-5.036, -1.244, -6.263], [-5.037, -6.291, -6.21], [-5.034, -3.75, -6.222], [-2.517, -3.802, -6.215], [-5.035, -8.818, -6.189], [-2.516, -1.277, -6.188], [-6.308, -8.816, -5.35], [-6.302, -6.3, -5.346], [-3.77, -6.297, -5.348], [-3.767, -8.814, -5.343], [-1.258, -3.779, -5.331], [-1.25, -1.259, -5.335], [-3.774, -3.779, -5.33], [-3.784, -1.256, -5.337], [-3.769, -7.553, -4.454], [-6.302, -7.559, -4.454], [-3.775, -5.04, -4.45], [-1.26, -5.04, -4.45], [-6.305, -10.071, -4.45], [-1.248, -0.003, -4.449], [-3.78, -2.516, -4.448], [-1.256, -2.519, -4.446], [-5.036, -10.071, -3.561], [-5.036, -7.553, -3.561], [-5.036, -5.036, -3.561], [-2.518, -10.071, -3.561], [-2.518, -7.553, -3.561], [-2.518, -5.036, -3.561], [-2.518, -2.518, -3.561], [-5.036, -2.518, -3.561], [-5.036, -8.812, -2.67], [-5.036, -6.294, -2.67], [-5.036, -3.777, -2.67], [-2.518, -8.812, -2.67], [-2.518, -6.294, -2.67], [-2.518, -3.777, -2.67], [-2.518, -1.259, -2.67], [-5.036, -1.259, -2.67], [-1.259, -1.259, -1.78], [-3.777, -8.812, -1.78], [-3.777, -6.294, -1.78], [-3.777, -1.259, -1.78], [-6.294, -8.812, -1.78], [-6.294, -6.294, -1.78], [-1.259, -3.777, -1.78], [-3.777, -3.777, -1.78], [-3.777, -10.071, -0.89], [-3.777, -7.553, -0.89], [-3.777, -5.036, -0.89], [-3.777, 0.0, -0.89], [-6.294, -7.553, -0.89], [-6.294, -5.036, -0.89], [-1.259, -2.518, -0.89], [-3.777, -2.518, -0.89], [-5.036, -2.518, 0.0], [-2.518, -10.071, 0.0], [-2.518, -7.553, 0.0], [-2.518, -2.518, 0.0], [-5.036, -10.071, 0.0], [-5.036, -7.553, 0.0], [-5.036, -5.036, 0.0], [-2.518, -5.036, 0.0], [-5.036, -1.259, 0.89], [-2.518, -8.812, 0.89], [-2.518, -6.294, 0.89], [-2.518, -1.259, 0.89], [-5.036, -8.812, 0.89], [-5.036, -6.294, 0.89], [-5.036, -3.777, 0.89], [-2.518, -3.777, 0.89], [-3.777, -3.777, 1.78], [-3.777, -1.259, 1.78], [-6.294, -8.812, 1.78], [-1.259, -3.777, 1.78], [-1.259, -1.259, 1.78], [-3.777, -8.812, 1.78], [-3.777, -6.294, 1.78], [-6.294, -6.294, 1.78], [-3.777, -2.518, 2.67], [-6.294, -10.071, 2.67], [-6.294, -7.553, 2.67], [-1.259, -2.518, 2.67], [-3.777, -10.071, 2.67], [-3.777, -7.553, 2.67], [-3.777, -5.036, 2.67], [-1.259, -5.036, 2.67], [-2.518, -5.036, 3.561], [-2.518, -2.518, 3.561], [-5.036, -10.071, 3.561], [-5.036, -5.036, 3.561], [-5.036, -2.518, 3.561], [-2.518, -10.071, 3.561], [-2.518, -7.553, 3.561], [-5.036, -7.553, 3.561], [-5.034, -3.776, 4.443], [-2.516, -3.776, 4.442], [-2.522, -6.297, 4.448], [-5.031, -6.297, 4.448], [-2.512, -1.257, 4.455], [-5.04, -1.257, 4.458], [-5.023, -8.812, 4.456], [-2.526, -8.812, 4.458], [-6.291, -8.81, 5.3], [-6.294, -6.278, 5.304], [-3.775, -1.266, 5.321], [-1.258, -3.754, 5.324], [-3.775, -3.811, 5.333], [-3.776, -6.312, 5.372], [-1.26, -1.235, 5.381], [-3.776, -8.812, 5.408], [-6.296, -7.543, 6.147], [-3.779, 0.007, 6.165], [-1.259, -4.998, 6.167], [-3.776, -2.572, 6.186], [-3.775, -5.076, 6.259], [-1.256, -2.484, 6.247], [-3.777, -7.554, 6.322], [-3.774, -10.061, 6.348], [-2.458, -5.042, 7.119], [-5.094, -5.041, 7.117], [-2.553, -2.539, 7.128], [-4.996, -2.539, 7.131], [-5.134, -7.543, 7.15], [-2.422, -7.544, 7.151], [-5.126, -10.06, 7.172], [-7.463, -10.057, 7.177], [-2.091, -6.272, 7.966], [-4.568, -1.254, 7.954], [-5.463, -6.271, 7.966], [-2.985, -1.256, 7.953], [-2.513, -3.821, 7.972], [-5.041, -3.823, 7.973], [-5.505, -8.799, 7.99], [-7.082, -8.797, 7.992], [-1.257, -2.394, 9.269], [-3.782, -7.334, 9.434], [-3.774, -4.016, 9.565], [-3.776, -1.318, 10.0], [-6.296, -8.783, 10.057], [-6.298, -5.476, 10.069], [-3.772, -9.964, 11.143], [-2.519, -2.915, 11.635], [-5.03, -2.914, 11.634], [-3.776, -5.287, 11.83], [-2.451, -7.609, 12.038], [-5.101, -7.606, 12.04], [-3.773, -0.394, 12.837], [-6.293, -5.123, 13.364], [-1.253, -1.841, 13.482], [-3.776, -9.203, 13.838], [-3.774, -3.288, 14.194], [-3.774, -6.588, 14.12], [-6.293, -7.919, 14.824], [-5.002, -0.726, 15.519], [-2.547, -0.728, 15.522], [-1.256, -3.07, 15.76], [-2.546, -5.414, 15.999], [-5.0, -5.412, 15.995], [-3.773, -8.292, 16.694], [-3.774, -2.853, 17.325], [-6.292, -9.625, 17.398], [-6.29, -7.01, 17.678], [-1.255, -1.018, 18.153], [-1.259, -4.303, 18.038]]}}], "notes_on_the_results": {"notes": ["the search could add or remove atoms at the chemical potentials given, as if from a reservoir, and the interface energy includes what that gained; had the two crystals been their only source, with pure elements left over, the same cells would give 3.45 J/m², or less if those elements reacted in turn"]}, "run_times": ["structure search with the learned potential PET-MAD (203 atoms): 1,358 s on 16 vCPUs (AMD EPYC).", "r²SCAN relaxation in our DFT code (203 atoms): 771 s on 16 vCPUs (Intel Xeon).", "r²SCAN single point in our DFT code (203 atoms): 1,211 s on 16 vCPUs (AMD EPYC)."]}